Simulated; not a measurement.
{"formula": "Mg3Ga2Se6", "space_group": "R3", "property": "Bader charges", "method": {"name": "r²SCAN+rVV10, with Bader's analysis of the density", "program": "our DFT code", "known_error": "In our tests on over 100 crystals, our DFT code's and VASP's mean charges of an element differed by 0.01 e in the median, and by about 0.3 e at most, in perchlorates, where our DFT code's match a calculation with all the electrons."}, "notes": ["Sites are numbered by element in the order of the structure's list, and are given only where an element's atoms differ by 0.05 e or more.", "A Bader charge is not an oxidation state: in a salt it's usually smaller, and in an alloy it also counts how the atoms share the space.", "Our own script averages the atoms' charges, and gives any maximum of the density on a bond between two like atoms of a non-metal or metalloid to those atoms.", "The remaining notes are on the crystal's structure and ground state.", "The gap in r²SCAN+rVV10 is typically 20 to 30% too narrow, by our tests."], "structure": {"cell": {"a": 7.1, "c": 19.692}, "sites": [["Mg", "9b", 0.0051, 0.3132, 0], ["Ga", "3a", 0, 0, 0.1685], ["Ga", "3a", 0, 0, 0.5043], ["Se", "3a", 0, 0, 0.2913], ["Se", "3a", 0, 0, 0.628], ["Se", "3a", 0, 0, 0.9449], ["Se", "9b", 0.0167, 0.3346, 0.1316]], "relaxed_in": "r²SCAN+rVV10", "starting_structure": "a calculated one, made by putting other elements into a structure from the Materials Project or the Crystallography Open Database and relaxing it with the learned potential PET-OMat"}, "values": {"mean_charges_e": {"Mg": 1.64, "Ga": 1.11, "Se": -1.19}, "charges_of_unlike_sites_e": {"Se1": -1.36, "Se2": -1.34, "Se3": -1.58, "Se4": -0.96}, "mean_basin_volumes_Å3": {"Mg": 6.7, "Ga": 14.8, "Se": 39.5}}, "ground_state": {"method": "r²SCAN+rVV10", "program": "our DFT code", "energy_above_hull_meV_per_atom": 55, "magnetic_order": "none"}, "run_times": {"this_property": ["Our DFT code, r²SCAN+rVV10 single point with Bader charges (11 atoms, 162 k-points): 47 s on 4 vCPUs (AMD EPYC)."]}}